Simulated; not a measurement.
{"formula": "Ce2OCl3", "space_group": "C2/m", "property": "Bader charges", "method": {"name": "r²SCAN+U (U = 1 eV on Ce), with Bader's analysis of the density", "program": "our DFT code", "known_error": "In our tests on over 100 crystals, our DFT code's and VASP's mean charges of an element differed by 0.01 e in the median, and by about 0.3 e at most, in perchlorates, where our DFT code's match a calculation with all the electrons."}, "notes": ["Sites are numbered by element in the order of the structure's list, and are given only where an element's atoms differ by 0.05 e or more.", "A Bader charge is not an oxidation state: in a salt it's usually smaller, and in an alloy it also counts how the atoms share the space.", "Our own script averages the atoms' charges, and gives any maximum of the density on a bond between two like atoms of a non-metal or metalloid to those atoms.", "The remaining notes are on the crystal's structure and ground state.", "In our tests on UO₂, CeO₂ and CeF₃, the gap in r²SCAN+U was about 1 to 3 eV too narrow (against the measured gaps in Chen and Kaltsoyannis, J. Phys. Chem. C 126, 11426, 2022; Lukens et al., Chemical Science, 2023; and Itoh et al., Journal of Luminescence, 2009).", "r²SCAN+U can choose the wrong magnetic order, or give one to a crystal that really has none."], "structure": {"cell": {"a": 15.81, "b": 4.109, "c": 10.516, "beta": 117.33}, "sites": [["Ce", "4i", 0.0901, 0, 0.4487], ["Ce", "4i", 0.3678, 0, 0.2093], ["O", "4i", 0.0796, 0, 0.6666], ["Cl", "4i", 0.1622, 0, 0.0107], ["Cl", "4i", 0.2675, 0, 0.3823], ["Cl", "4i", 0.4472, 0, 0.7692]], "relaxed_in": "r²SCAN+U (U = 1 eV on Ce)", "starting_structure": "a calculated one from the Alexandria database"}, "values": {"mean_charges_e": {"Ce": 1.82, "O": -1.38, "Cl": -0.76}, "charges_of_unlike_sites_e": {"Ce1": 1.66, "Ce2": 1.99}, "mean_basin_volumes_Å3": {"Ce": 21.4, "O": 14.3, "Cl": 31.0}}, "ground_state": {"method": "r²SCAN+U", "program": "our DFT code", "energy_above_hull_meV_per_atom": 2, "magnetic_order": "antiferromagnetic"}, "run_times": {"this_property": ["Our DFT code, r²SCAN+U single point with Bader charges (12 atoms, 144 k-points, spin-polarised): 2.8 min on 16 vCPUs (Intel Xeon)."]}}